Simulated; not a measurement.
{"formula": "LaAcNi2Sb2", "space_group": "P-3m1", "property": "relaxed structure and formation energy", "method": {"name": "r²SCAN", "program": "dft", "known_error": "On compounds other than oxides and halides in our tests, it missed measured formation enthalpies by 0.06 eV per atom and volumes by 1.6% on average."}, "notes": ["A learned potential took the relaxation's first steps, and DFT finished it. No distortion of lower symmetry was looked for, except any that an order of spins or orbitals brings, so the crystal may be unstable against one.", "The values with spin–orbit coupling rest on a further run, with no atom moved. All the others leave it out.", "The hull is built from a list of measured and predicted phases of these elements, in the same method. Most of those were relaxed by a learned potential and then loosely by DFT, which in a few left the potential's cell as it was.", "In our tests the cohesive energies of 22 transition metals missed by 0.4 eV per atom on average, and a compound carries its elements' errors in proportion.", "The states at the Fermi level are averaged over about 0.1 eV.", "Our list of phases has no other structure of this formula, so none was compared.", "Actinium has no stable isotope, so this crystal is radioactive."], "structure": {"cell": {"a": 4.431, "c": 8.731}, "sites": [["La", "1a", 0, 0, 0], ["Ac", "1b", 0, 0, 0.5], ["Ni", "2d", "1/3", "2/3", 0.2439], ["Sb", "2d", "1/3", "2/3", 0.7599]], "relaxed_in": "r²SCAN", "before_relaxation": {"source": "a calculated one from the Alexandria database", "space_group": "P-3m1", "cell": {"a": 4.458, "c": 8.666}, "sites": [["La", "1a", 0, 0, 0], ["Ac", "1b", 0, 0, 0.5], ["Ni", "2d", "1/3", "2/3", 0.2425], ["Sb", "2d", "1/3", "2/3", 0.7604]]}}, "values": {"formation_energy_eV_per_atom": -0.938, "energy_above_hull_meV_per_atom": 78, "cohesive_energy_eV_per_atom": 4.58, "band_gap_eV": 0.0, "states_at_fermi_level_per_eV_per_atom": 0.33, "unenhanced_sommerfeld_coefficient_mJ_per_K2_per_mol_of_atoms": 0.78, "density_g_per_cm3": 8.13, "volume_Å3_per_atom": 24.74, "magnetic_order": "none", "formation_energy_with_spin_orbit_eV_per_atom": -0.939, "band_gap_with_spin_orbit_eV": 0.0, "states_at_fermi_level_with_spin_orbit_per_eV_per_atom": 0.33, "dimensions_of_bonding": 3, "is_polar": false, "nearest_neighbours_Å": {"Ni–Sb": 2.56, "La–Sb": 3.31, "Ac–Ni": 3.4}, "neighbours": {"La": "6 Sb at 3.31 Å and 6 Ni at 3.33 Å", "Ac": "6 Ni at 3.40 Å and 6 Sb at 3.42 Å", "Ni": "3 Sb at 2.56 Å, 3 La at 3.33 Å and 3 Ac at 3.40 Å", "Sb": "3 Ni at 2.56 Å, 3 La at 3.31 Å and 3 Ac at 3.42 Å"}, "lowest_mixture_of_other_formulas": [{"formula": "AcSb", "space_group": "Fm-3m", "share_of_atoms": 0.333, "formation_energy_eV_per_atom": -1.515, "structure_is_by_analogy": true}, {"formula": "LaSb", "space_group": "Fm-3m", "share_of_atoms": 0.333, "formation_energy_eV_per_atom": -1.534, "structure_is_from": "the Materials Project"}, {"formula": "Ni", "share_of_atoms": 0.333}], "energy_above_that_mixture_meV_per_atom": 78}, "notes_on_the_results": {"notes": ["The formation energy is relative to double hcp La, fcc Ac, ferromagnetic fcc Ni and rhombohedral Sb.", "No lower state came from starting with parallel spins."]}, "run_times": {"relaxation_and_ground_state": ["The learned potential PET-OMat, first guess at the structure, which DFT may not use (6 atoms): 8 s on 4 vCPUs (AMD EPYC).", "r²SCAN single point, 5 runs (6 atoms): from 16 s (243 k-points, light settings) to 72 s (243 k-points, spin-polarised, light settings) on 4 vCPUs (Intel Xeon), summing to 3.1 min.", "r²SCAN relaxation (6 atoms, 375 k-points, 5 steps): 94 s on 4 vCPUs (Intel Xeon).", "r²SCAN single point with band energies (6 atoms, 375 k-points, bands at 208 k-points): 39 s on 4 vCPUs (Intel Xeon).", "r²SCAN single point with density of states (6 atoms, 196 k-points, 1,568-point k-mesh for the density of states): 41 s on 4 vCPUs (Intel Xeon).", "r²SCAN+SOC single point with density of states (6 atoms, 196 k-points, 1,568-point k-mesh for the density of states): 67 s on 16 vCPUs (Intel Xeon).", "Together these used 42 vCPU-minutes."]}}